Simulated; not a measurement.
{"formula": "LaIr2", "space_group": "Fd-3m", "property": "relaxed structure and ground state", "method": {"name": "revPBE", "program": "dft", "in_general": "The crystal is relaxed with density functional theory in a plane-wave PAW code, using revPBE, a GGA functional, with spin. DFT starts from a learned potential's guess (PET-MAD or PET-OMat) where that lies near the starting structure, and from the starting structure too where the guess goes far. A few collinear magnetic orders are tried wherever a moment survives, and the relaxation keeps the starting symmetry unless such an order lowers it. All this is at 0 K, for perfectly ordered crystals, without zero-point energy, spin–orbit coupling, a Hubbard U or long-range dispersion forces."}, "values": {"volume_Å3_per_atom": 19.55, "density_g_per_cm3": 14.82, "formation_energy_eV_per_atom": -0.701, "band_gap_eV": 0.0, "magnetic_order": "none"}, "structure": {"origin_choice": 2, "cell": {"a": 7.771}, "sites": [["La", "8a", 0.125, 0.125, 0.125], ["Ir", "16d", 0.5, 0.5, 0.5]], "relaxed_in": "revPBE", "starting_structure": "a measured one from the Crystallography Open Database", "before_relaxation": {"space_group": "Fd-3m", "origin_choice": 2, "cell": {"a": 7.686}, "sites": [["La", "8a", 0.125, 0.125, 0.125], ["Ir", "16d", 0.5, 0.5, 0.5]]}}, "measured": ["Measured at an unlisted temperature: a = 7.686 Å (Compton and Matthias, Acta Crystallographica 12, 651, 1959; COD 2310884). The relaxed volume is 3.4% larger."], "notes_on_the_results": {"notes": ["Relaxed LaIr₂: space group Fd-3m, 6 atoms in the primitive cell, 19.55 Å³ per atom, 14.82 g/cm³", "Neighbours: La has 12 Ir at 3.22 Å and 4 La at 3.36 Å. Ir has 6 Ir at 2.75 Å and 6 La at 3.22 Å [icosahedron].", "Formation energy: −0.701 eV per atom, from double hcp La (space group P6_3/mmc) and fcc Ir (space group Fm-3m).", "Magnetism: no moments. No lower state came from starting with parallel spins.", "Band gap (revPBE): none, so it is a metal. The density of states at the Fermi level, averaged over about 0.1 eV, is 0.37 per eV per atom."]}, "run_times": {"this_calculation": ["revPBE single point, 5 runs (6 atoms): from 6 s (7×7×7 k-mesh, light settings) to 10 s (9×9×9 k-mesh) on 4 vCPUs (AMD EPYC), summing to 42 s.", "revPBE relaxation (6 atoms, 7×7×7 k-mesh, 5 steps): 10 s on 4 vCPUs (AMD EPYC).", "revPBE single point with band energies (6 atoms, 7×7×7 k-mesh, bands at 72 k-points): 13 s on 4 vCPUs (AMD EPYC).", "Together these used 4.3 vCPU-minutes."]}}